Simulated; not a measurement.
{"formula": "MgZr4In", "space_group": "Cmmm", "property": "Bader charges", "method": {"name": "r²SCAN, with Bader's analysis of the density", "program": "our DFT code", "known_error": "In our tests on over 100 crystals, our DFT code's and VASP's mean charges of an element differed by 0.01 e in the median, and by about 0.3 e at most, in perchlorates, where our DFT code's match a calculation with all the electrons."}, "notes": ["Sites are numbered by element in the order of the structure's list, and are given only where an element's atoms differ by 0.05 e or more.", "A Bader charge is not an oxidation state: in a salt it's usually smaller, and in an alloy it also counts how the atoms share the space.", "Our own script averages the atoms' charges, and gives any maximum of the density on a bond between two like atoms of a non-metal or metalloid to those atoms.", "Electrons between the atoms, as in an electride, count as an atom's unless the density has a maximum there."], "values": {"mean_charges_e": {"Mg": 1.42, "Zr": 0.1, "In": -1.82}, "charges_of_unlike_sites_e": {"Zr1": 0.13, "Zr2": 0.07}, "mean_basin_volumes_Å3": {"Mg": 7.3, "Zr": 23.3, "In": 35.5}}, "structure": {"cell": {"a": 4.392, "b": 14.214, "c": 4.354}, "sites": [["Mg", "2a", 0, 0, 0], ["Zr", "4i", 0, 0.3315, 0], ["Zr", "4j", 0, 0.1694, 0.5], ["In", "2c", 0.5, 0, 0.5]], "relaxed_in": "r²SCAN", "starting_structure": "a calculated one from the Alexandria database"}, "ground_state": {"method": "r²SCAN", "program": "our DFT code", "energy_above_hull_meV_per_atom": 32, "magnetic_order": "none"}, "run_times": {"this_property": ["Our DFT code, r²SCAN single point with Bader charges (6 atoms, 672 k-points): 48 s on 4 vCPUs (AMD EPYC)."]}}